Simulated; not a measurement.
{"formula": "LiMoO2", "space_group": "C2/m", "property": "band gap and magnetic moments under pressure", "method": {"name": "r²SCAN+U (U = 2.7 eV on Mo), from cells of slightly less and more volume with the shape and atoms relaxed, at 0 K", "program": "dft", "known_error": "In our tests of r²SCAN on nine mostly stiff crystals without moments, the gap's dE/d ln V was on average 1.0 eV from the measured one and its dE/dP 7 meV per GPa, though a soft crystal's error per GPa can be many times that, and those tests say nothing of a magnet's slopes."}, "notes": ["The remaining notes are on the crystal's structure and ground state.", "The gap in r²SCAN+U may be too narrow, but a U on Mo or W can also open a gap in a crystal that is really a metal.", "r²SCAN+U can choose the wrong magnetic order, or give one to a crystal that really has none."], "caution": "The crystal's structure or ground state is in some doubt; see the notes after the results.", "structure": {"cell": {"a": 5.376, "b": 3.006, "c": 5.342, "beta": 110.21}, "sites": [["Li", "2c", 0, 0, 0.5], ["Mo", "2b", 0, 0.5, 0], ["O", "4i", 0.2562, 0, 0.2428]], "relaxed_in": "r²SCAN+U (U = 2.7 eV on Mo)", "starting_structure": "a calculated one from the Materials Project"}, "values": {"gap_slope_with_pressure_meV_per_GPa": -23.4, "gap_slope_with_log_volume_eV": 2.37, "least_direct_gap_slope_with_log_volume_eV": 2.42, "log_moment_slope_with_log_volume": 0.51, "hydrostatic_bulk_modulus_GPa": 101}, "ground_state": {"method": "r²SCAN+U", "program": "dft", "energy_above_hull_meV_per_atom": 0, "band_gap_eV": 3.54, "magnetic_order": "antiferromagnetic"}, "notes_on_the_results": {"notes": ["With 2% less and more volume (steps of 0.02 in ln V), and the shape and atoms relaxed, in the same magnetic order, the pressure changes by +2.12 and −1.92 GPa, which is a bulk modulus of 101 GPa. Each 1% of volume changes a by 0.46%, b by 0.21% and c by 0.46%, and the angles too.", "The r²SCAN+U gap changes by −49 meV when squeezed and by +46 meV when stretched, so dE/d ln V is 2.37 eV and dE/dP is −23.4 meV per GPa.", "The least direct gap changes by −50 meV when squeezed and by +47 meV when stretched, so its dE/d ln V is 2.42 eV and its dE/dP is −24.0 meV per GPa.", "The integral of the spin density's size, which is 0.68 μB per atom, changes by −1.06% when squeezed and by +0.97% when stretched, so d ln m/d ln V is 0.51.", "The remaining notes are on the crystal's structure and ground state.", "The crystal's relaxation began in space group C2/m with 8 atoms in the primitive cell, and ended within 0.03 Å of a smaller cell in that group.", "The lowest calculated mixture of competing phases rests on the fitted energy of Mo, with which that metal's compounds are usually off by 0.1 eV for each of its atoms, and seldom by over 0.3. Alloys and other metal-rich compounds of Mo are left out in r²SCAN+U, and one of them might lower the mixture.", "In its magnetic order, a distortion shifts atoms by up to 0.08 Å, which is averaged out in the structure that is given.", "A U works against bonds between atoms of Mo or W, and favours moments in their place. In this crystal, atoms of Mo or W have moments, and their polyhedra share edges or faces. Not all such neighbours really bond. But if these do, their moments, their couplings and the gap may be false, and a form with shorter bonds may be more stable. An oxide may also seem much more stable than it is: of 36 with such moments, the U lowered the energy above the hull in 28, and by over 100 meV per atom in 11."]}, "run_times": {"this_property": ["r²SCAN+U relaxation in a fixed cell, 11 runs (16 atoms, 240 k-points, spin-polarised): from 15 s to 45 s (both of those: 2 steps) on 16 vCPUs, summing to 4.6 min.", "r²SCAN+U single point with band energies, 3 runs (16 atoms, 240 k-points, spin-polarised): from 19 s to 24 s (both of those: bands at 109 k-points) on 16 vCPUs (Intel Xeon), summing to 63 s.", "Together these used 91 vCPU-minutes."]}}